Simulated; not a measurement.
{"formula": "SrCrSi4O10", "space_group": "P4/ncc", "property": "lattice thermal conductivity", "of": {"temperature_K": 300}, "method": {"name": "the phonons' Boltzmann equation with three-phonon, four-phonon and isotope scattering but none by spins, and wave-like tunnelling between branches, on forces from r²SCAN+U", "program": "The DFT code, and phono3py 4.13, with our own scripts for the force constants, the four-phonon rates and the isotopes' scattering", "known_error": "In our test of r²SCAN near 300 K on 44 crystals that are bonded in three dimensions, it lay typically 13% above single crystals' measured values and 50% above polycrystals', and one in ten was off by a factor of 2. None of those was a metal or a magnet, or held hydrogen. Our first tests had four-phonon rates from the quartic constants alone. With this record's method, on r²SCAN's or r²SCAN+rVV10's forces from the DFT code, 68 crystals' conductivities near 300 K lay a median of 12% above their measured values, and missed them by a factor of 1.3 on average. Most of those have no molecular ion."}, "notes": ["The conductivity is a mean over directions, for the perfect lattice as it is at 0 K, whether or not that survives to this temperature.", "The force constants were fitted to the forces in 22 randomly displaced supercells, with Born charges found by perturbation theory with PBEsol+U, on the crystal as relaxed in that, with a U of 2.8 eV on Cr.", "The forces are those of the antiferromagnetic state that was calculated, at 0 K. Heat that the spins carry is left out, and so is their scattering of phonons. That scattering would lower the lattice's part, above all where the spins are disordered. In our test at 300 K, MnF₂, MnO and MnTe, and NiO and Fe₂O₃ with a U, came out at 0.7 to 1.4 times their measured conductivities, but Cr₂O₃ at 3.4 times.", "The strongest bonds set the cubic forces' share, which says little of a loosely held atom.", "The carriers' medians are weighted by the heat that each mode carries, and that of the free path needn't be the product of the other two. These medians follow whichever modes still carry the heat, so more scattering can raise them.", "The carriers' speed along a direction is only its part that way, and the figures that name no direction are of the mean.", "Branches are counted from the lowest at each wavevector.", "The phonons' mesh has 75 wavevectors, and a listed mode's share of the heat is that of all its equivalent wavevectors together. The modes nearest Γ also stand for the longer waves that the mesh misses, so their shares, and those of the lowest frequencies, depend on the mesh.", "Tunnelling between branches is in the conductivity, and is left out of the shares of the heat and of the medians.", "An element's sites are numbered in the order in which the structure lists them.", "The heat capacity and the diffusivity too are the vibrations' alone.", "Wavevectors q are in the reciprocal axes of the conventional cell.", "The remaining notes are on the crystal's structure and ground state.", "In our tests on oxides, the gap in r²SCAN with a U missed measured ones by 0.5 eV on average, and was about as often too wide as too narrow.", "r²SCAN+U can choose the wrong magnetic order, or give one to a crystal that really has none."], "caution": "The crystal's structure or ground state is in some doubt; see the notes after the results.", "structure": {"origin_choice": 2, "cell": {"a": 7.469, "c": 15.612}, "sites": [["Sr", "4b", 0.75, 0.25, 0], ["Cr", "4c", 0.25, 0.25, 0.0859], ["Si", "16g", 0.0089, 0.0731, 0.3494], ["O", "8f", 0.5365, 0.4635, 0.25], ["O", "16g", 0.0018, 0.2114, 0.8685], ["O", "16g", 0.0105, 0.1318, 0.0858]], "relaxed_in": "r²SCAN+U (U = 1 eV on Cr)", "starting_structure": "a measured one from the Crystallography Open Database"}, "values": {"conductivity_W_per_m_K": 1.8, "conductivity_by_axis_W_per_m_K": {"a": 2.2, "b": 2.2, "c": 1.0}, "isotopically_pure_conductivity_W_per_m_K": 1.8, "conductivity_in_100_nm_grains_W_per_m_K": 1.7, "conductivity_by_axis_within_one_100_nm_grain_W_per_m_K": {"a": 2.1, "b": 2.1, "c": 0.95}, "frequency_below_which_heat_is_carried_in_100_nm_grains_cm-1": {"50%": 122, "90%": 490}, "percent_of_heat_by_the_lowest_three_branches_in_100_nm_grains": 17, "lattice_thermal_diffusivity_mm2_per_s": 0.91, "isochoric_heat_capacity_MJ_per_m3_K": 1.98, "heat_carriers": {"median_free_path_nm": 2.2, "median_speed_km_per_s": 2.2, "median_lifetime_ps": 1.0, "percent_of_heat_capacity_that_carries_half_the_heat": 6.9}, "heat_carriers_along_the_best_direction": {"median_speed_km_per_s": 1.8, "median_lifetime_ps": 0.91, "percent_of_heat_capacity_that_carries_half_the_heat": 4.3}, "heat_carriers_along_the_worst_direction": {"median_speed_km_per_s": 1.9, "median_lifetime_ps": 2.0, "percent_of_heat_capacity_that_carries_half_the_heat": 0.34}, "frequency_below_which_heat_is_carried_cm-1": {"50%": 108, "90%": 479}, "percent_of_heat_by_frequency_cm-1": {"0 to 100": 47, "100 to 200": 14, "200 to 300": 22, "300 to 400": 5, "400 to 500": 3, "500 to 600": 2, "600 to 700": 3, "over 700": 4}, "percent_of_heat_by_branch": {"1": 9, "2": 4, "3": 6, "4": 1, "5": 6, "6": 1, "7 to 192": 73}, "modes_that_carry_the_most_heat": [{"branch": 5, "at": "q = (0, 0, 1/3)", "equivalent_wavevectors": 2, "frequency_cm-1": 41, "speed_km_per_s": 5.5, "lifetime_ps": 8.2, "percent_of_heat": 4.6}, {"branch": 1, "at": "q = (1/5, 0, 1/3)", "equivalent_wavevectors": 8, "frequency_cm-1": 38, "speed_km_per_s": 3.0, "lifetime_ps": 5.4, "percent_of_heat": 3.8}, {"branch": 3, "at": "q = (1/5, 0, 1/3)", "equivalent_wavevectors": 8, "frequency_cm-1": 43, "speed_km_per_s": 3.0, "lifetime_ps": 4.4, "percent_of_heat": 3.1}, {"branch": 12, "at": "q = (1/5, 0, 0)", "equivalent_wavevectors": 4, "frequency_cm-1": 71, "speed_km_per_s": 4.5, "lifetime_ps": 1.7, "percent_of_heat": 1.6}, {"branch": 2, "at": "q = (0, 0, 1/3)", "equivalent_wavevectors": 2, "frequency_cm-1": 18, "speed_km_per_s": 2.4, "lifetime_ps": 13, "percent_of_heat": 1.4}, {"branch": 1, "at": "q = (0, 0, 1/3)", "equivalent_wavevectors": 2, "frequency_cm-1": 18, "speed_km_per_s": 2.4, "lifetime_ps": 13, "percent_of_heat": 1.4}, {"branch": 3, "at": "q = (1/5, 1/5, 1/3)", "equivalent_wavevectors": 8, "frequency_cm-1": 48, "speed_km_per_s": 2.7, "lifetime_ps": 2.7, "percent_of_heat": 1.3}, {"branch": 1, "at": "q = (1/5, 0, 0)", "equivalent_wavevectors": 4, "frequency_cm-1": 25, "speed_km_per_s": 1.9, "lifetime_ps": 8.2, "percent_of_heat": 1.3}], "heat_capacity_weighted_anharmonic_linewidth_percent_of_frequency": 3.4, "cubic_forces_at_classical_thermal_displacements_percent_of_harmonic": 14, "four_phonon_percent_of_heat_carrying_phonons_scattering": 12, "tunnelling_percent_of_conductivity": 41}, "ground_state": {"method": "r²SCAN+U", "program": "dft", "energy_above_hull_meV_per_atom": 3, "magnetic_order": "antiferromagnetic", "kind_of_order_is_decided_in_this_method": false}, "notes_on_the_results": {"notes": ["The isotopes' scattering is by Tamura's formula, with each atom's density of modes from our own sum over 5,208 wavevectors, in place of phono3py's widths.", "The four-phonon rates are our own sum of the golden rule. Beside the quartic constants, their amplitude has the cubic ones in second order, which cancel much of the quartic term where stiff bonds swing.", "Resonances, which the three-phonon rates already count, are subtracted from the four-phonon ones, and a rate that then falls below zero is set to zero.", "The conductivity may not be converged, since the mesh of phonons has only 75 wavevectors.", "The value along c is rough, since in the relaxation-time approximation it changes by 21% between a coarser mesh of phonons and this one.", "The conductivity would be 10% higher without four-phonon scattering, and 1% higher in the relaxation-time approximation.", "Our own correction for the longest sound waves, which phono3py's mesh samples poorly, gives 5% of the conductivity.", "The grains' walls are taken to scatter every phonon. The conductivity in grains includes 0.74 W/(m K) of tunnelling, which was calculated again with the walls' scattering added to the modes' widths. The values by axis within one grain include tunnelling.", "Tunnelling isn't calculated again for the mean values without four-phonon scattering and with one isotope of each element, but is held at 0.74 W/(m K).", "By the fitted force constants, the lowest optical mode at Γ is 39 cm⁻¹, moving the atoms mostly perpendicular to c, with 48% of its kinetic energy on O (18% on O2 and 16% on O3), 29% on Si and 14% on Sr; and the lowest mode of the waves that double the cell, at Z, is 26 cm⁻¹, moving the atoms mostly perpendicular to c, with 41% of its kinetic energy on O (16% on O2 and 15% on O3), 28% on Si, 19% on Sr and 12% on Cr. Under 40 cm⁻¹ the fit can be off by tens of cm⁻¹, and can hide a weak instability. A mode can be low because its atoms are heavy, so these shares needn't show which atom is held most loosely.", "A separate calculation of its harmonic spectrum, by frozen waves, found no imaginary mode at its own wavevectors.", "The remaining notes are on the crystal's structure and ground state.", "The lowest calculated mixture of competing phases rests on the fitted energy of Cr, with which that metal's compounds are usually off by 0.1 eV for each of its atoms, and seldom by over 0.3. Alloys and other metal-rich compounds of Cr are left out in r²SCAN+U, and one of them might lower the mixture.", "The magnetic order is undecided, since the lowest states are too close to rank with confidence.", "The gap depends on the order: in r²SCAN+U and on the same k-points, another state, with a net moment of 2.0 μB per formula unit, has a gap that is 0.13 eV narrower."]}, "run_times": {"this_property": ["Drawing of randomly displaced supercells: 5 s on 4 vCPUs (Intel Xeon).", "r²SCAN+U single point, 26 runs (spin-polarised): from 39 s (192 atoms, 2 k-points) to 4.5 min (320 atoms, 3 k-points) on 16 vCPUs (AMD EPYC), summing to 43 min.", "PBEsol+U single point, 3 runs (64 atoms, spin-polarised): from 21 s (18 k-points) to 44 s (75 k-points) on 16 vCPUs (AMD EPYC), summing to 89 s.", "PBEsol+U search for the lowest filling of the orbitals (64 atoms, 4 k-points, spin-polarised, light settings): 32 s on 4 vCPUs (AMD EPYC).", "PBEsol+U relaxation (64 atoms, 18 k-points, spin-polarised, 6 steps): 44 s on 16 vCPUs (AMD EPYC).", "PBEsol+U single point with band energies, 2 runs (64 atoms, 75 k-points, spin-polarised): 45 s (bands at 3 k-points) and 53 s (bands at 15 k-points) on 16 vCPUs (AMD EPYC).", "PBEsol+U DFPT permittivity and Born charges with their ground state (64 atoms, 18 k-points, further k-points of its own for the field's response, spin-polarised): 2.1 min on 16 vCPUs (AMD EPYC).", "phono3py and our own script, phonon Boltzmann transport with three-phonon scattering and randomly sampled four-phonon processes, after a fit of force constants to given forces (64 atoms, 75 three-phonon q-points): 23 min on 16 vCPUs (AMD EPYC).", "Together these used 19 vCPU-hours."]}}